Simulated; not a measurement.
{"formula": "KLa2NbO6", "space_group": "C2/m", "property": "Bader charges", "method": {"name": "r²SCAN, with Bader's analysis of the density", "program": "our DFT code", "known_error": "In our tests on over 100 crystals, our DFT code's and VASP's mean charges of an element differed by 0.01 e in the median, and by about 0.3 e at most, in perchlorates, where our DFT code's match a calculation with all the electrons."}, "notes": ["Sites are numbered by element in the order of the structure's list, and are given only where an element's atoms differ by 0.05 e or more.", "A Bader charge is not an oxidation state: in a salt it's usually smaller, and in an alloy it also counts how the atoms share the space.", "Our own script averages the atoms' charges, and gives any maximum of the density on a bond between two like atoms of a non-metal or metalloid to those atoms.", "The remaining notes are on the crystal's structure and ground state.", "In a wide-gap oxide of Ti, V, Nb, Ta, Mo or W, the gap in r²SCAN is typically 0 to 15% below the measured edge of absorption, by our tests."], "values": {"mean_charges_e": {"K": 0.84, "La": 2.16, "Nb": 2.71, "O": -1.31}, "charges_of_unlike_sites_e": {"O1": -1.36, "O2": -1.23, "O3": -1.3, "O4": -1.35}, "mean_basin_volumes_Å3": {"K": 18.3, "La": 18.6, "Nb": 10.5, "O": 15.3}}, "structure": {"cell": {"a": 12.763, "b": 5.788, "c": 8.9, "beta": 106.1}, "sites": [["K", "4i", 0.1149, 0, 0.4818], ["La", "4i", 0.1299, 0, 0.9279], ["La", "4i", 0.4105, 0, 0.7931], ["Nb", "4i", 0.3411, 0, 0.2973], ["O", "4g", 0, 0.2524, 0], ["O", "4i", 0.3224, 0, 0.4942], ["O", "8j", 0.0489, 0.2702, 0.7058], ["O", "8j", 0.2375, 0.2307, 0.1691]], "relaxed_in": "r²SCAN", "starting_structure": "a calculated one from the Materials Project"}, "ground_state": {"method": "r²SCAN", "program": "our DFT code", "energy_above_hull_meV_per_atom": 0, "magnetic_order": "none"}, "run_times": {"this_property": ["Our DFT code, r²SCAN single point with Bader charges (20 atoms, 162 k-points): 16 s on 16 vCPUs (AMD EPYC)."]}}